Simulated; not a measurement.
{"formula": "SrTeO4", "space_group": "Pbcn", "property": "point defect", "of": {"defect": "O vacancy", "site": ["O", "8d", 0.2143, 0.3333, 0.1314]}, "method": {"name": "DD-RSH-CAM supercell at one k-point, with the atoms held where r²SCAN left them after a search in PBEsol, and corrected for its size", "program": "VASP 6.6.1, with our DFT code for the band gap and the permittivities, and pydefect 0.10.1 for the correction", "known_error": "Seven anion vacancies' levels were 0.2 eV from measured ones on average."}, "notes": ["VASP then ran DD-RSH-CAM on three of the defect's structures and on the perfect cell, with the atoms held. Those are the states that were stable in r²SCAN or might become so, and the hybrid hasn't tested any other charge. The valence-band top is the perfect cell's highest level, moved by r²SCAN's step from its k-point to the true top, and the gap of 6.5 eV is DD-RSH-CAM's by our DFT code. These values leave out spin–orbit coupling, which hardly changes the ground state's gap. DD-RSH-CAM's share of exact exchange falls from 100% at short range to 32% at long range, which is the inverse of the crystal's electronic permittivity, and is half way between at 0.3 Å.", "The remaining notes are on the crystal's structure and ground state.", "The gap in r²SCAN is typically 20 to 30% too narrow, by our tests."], "caution": "Some of these results are doubtful; see the notes after them.", "values": {"host_band_gap_eV": 6.53, "stable_charges": [2, 1, 0], "further_charges_may_be_stable": true, "transition_levels": [{"charges": "+2/+1", "above_valence_band_eV": 3.05, "below_conduction_band_eV": 3.48}, {"charges": "+1/0", "above_valence_band_eV": 3.25, "below_conduction_band_eV": 3.28}]}, "structure": {"cell": {"a": 5.6, "b": 13.15, "c": 5.03}, "sites": [["Sr", "4c", 0, 0.1664, 0.25], ["Te", "4c", 0, 0.4302, 0.25], ["O", "8d", 0.1874, 0.4577, 0.5724], ["O", "8d", 0.2143, 0.3333, 0.1314]], "relaxed_in": "r²SCAN", "starting_structure": "a measured one from the Crystallography Open Database"}, "ground_state": {"method": "r²SCAN", "program": "our DFT code", "energy_above_hull_meV_per_atom": 0, "magnetic_order": "none"}, "notes_on_the_results": {"notes": ["Charges from +2 to 0 were calculated, in a supercell of 96 atoms whose images lie 11.2 Å apart. There, at one mean-value k-point, away from Γ, VASP relaxed six defect structures with PBEsol, and then, with r²SCAN, the best at each charge that the defect held. A relaxation stops, often at its first step in the second functional, once it is predicted to gain under 4 meV more in the first or 8 meV in the second, and that gain is counted. One that runs out of steps may have up to 50 meV left. The size correction (after Kumagai and Oba) uses a static permittivity of 7.2 to 12.7 by axis. Of two sites it is on the one that is lowest at a charge of +2, by 0.66 eV in PBEsol. Its other charges were started only there, and on another site its levels may differ.", "As the Fermi level rises through the gap, the defect's charge goes from +2 to +1, then 0. (+2/+1) lies 3.05 eV above the valence-band top and 3.48 eV below the conduction-band bottom. (+1/0) lies 3.25 eV above the valence-band top and 3.28 eV below the conduction-band bottom. No negative state was found to be stable in the gap.", "Counting from the valence-band top, the study from r²SCAN's energies, in HSE06's gap of 4.3 eV, has (+2/+1) at 1.48 eV; (+1/0) at 1.70 eV. That puts (+2/+1) 2.84 eV and (+1/0) 2.62 eV below HSE06's conduction-band bottom.", "At a charge of +2, its nearest Te (at first 1.85 Å away) moves about 0.35 Å outwards. At a charge of +1, with one unpaired electron and 76% of the atoms' spin on two O and one Te, its nearest Te (at first 1.85 Å away) moves about 0.05 Å outwards. At a charge of 0, its nearest Te (at first 1.85 Å away) moves about 0.2 Å inwards.", "At a charge of 0, DD-RSH-CAM leaves a force of 1.9 eV/Å, net of any in the perfect cell, on an atom, so that state might gain up to some tenths of an eV by relaxing.", "No run was made at a negative charge, since the search stops where PBEsol shows no level of the defect's own for more electrons, so such a state isn't ruled out.", "The charge +1 is stable by only 0.10 eV, which is within this method's error, so it may not be stable at all. In our tests on nine oxides of Zn, Cd or main-group metals, DD-RSH-CAM's gap was always wider than the measured one, by 0.7 eV on average. So this gap may be too wide, and levels may lie nearer one edge or both than is given."]}, "run_times": {"this_property": ["Our DFT code, r²SCAN DFPT permittivity and Born charges with their ground state (24 atoms, 24 k-points, further k-points of its own for the field's response): 30 s on 16 vCPUs (AMD EPYC).", "Our DFT code, RPA@r²SCAN dielectric matrix at one q-point with its ground state (24 atoms, 2 k-points, 1,545 empty bands, 150 eV screening cutoff): 43 s on 16 vCPUs (AMD EPYC).", "Our DFT code, DD-RSH-CAM single point (24 atoms, 18 k-points): 82 s on 16 vCPUs (AMD EPYC).", "Our DFT code, DD-RSH-CAM's screened stand-in single point with band energies (24 atoms, 18 k-points, bands at 1 k-point): 93 s on 16 vCPUs (AMD EPYC).", "Our DFT code, r²SCAN single point (24 atoms, 24 k-points): 13 s on 4 vCPUs (Intel Xeon 6975P-C).", "Our DFT code, HSE06 single point with band energies (24 atoms, 18 k-points, bands at 1 k-point): 83 s on 16 vCPUs (AMD EPYC).", "Our DFT code, r²SCAN single point with band energies (24 atoms, 64 k-points, bands at 4 k-points): 21 s on 4 vCPUs (AMD EPYC).", "Our DFT code, r²SCAN DFPT Γ-point phonons, permittivity and Born charges with their ground state (24 atoms, 24 k-points, further k-points of its own for the field's response): 5.6 min on 4 vCPUs (Intel Xeon Platinum 8259CL).", "pydefect, finite-size charge corrections, 9 runs: 2 to 3 s each on 4 vCPUs, summing to 21 s.", "Its runs, timed or not, include those on the perfect crystal, and the semilocal search for the defect's structures."]}}